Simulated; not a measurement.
{"formula": "Ca2Rh2Ga3", "space_group": "C2/m", "property": "relaxed structure and formation energy", "method": {"name": "r²SCAN", "program": "dft", "known_error": "On alloys and other crystals with few anions or none in our tests, it missed measured formation enthalpies by 0.05 eV per atom and volumes by 1.5% on average. Its competing phases and elements may have used any of our builds. Put on one zero, their energies agreed within 0.13 meV per atom in nine of ten, but about one magnetic run in fifty ended in another state."}, "notes": ["A learned potential took the relaxation's first steps, and DFT finished it. No distortion of lower symmetry was looked for, except any that an order of spins or orbitals brings, so the crystal may be unstable against one.", "The hull is built from a list of measured and predicted phases of these elements, in the same method. Most of those were relaxed by a learned potential and then loosely by DFT, which in a few left the potential's cell as it was.", "In our tests the cohesive energies of 22 transition metals missed by 0.4 eV per atom on average, and a compound carries its elements' errors in proportion.", "The states at the Fermi level are averaged over about 0.1 eV.", "A label such as Ga1 counts that element's sites, in the structure's order.", "The formation energy is relative to fcc Ca, fcc Rh and α-Ga.", "Our list of phases has no other structure of this formula, so none was compared."], "values": {"formation_energy_eV_per_atom": -0.722, "energy_above_hull_meV_per_atom": 16, "cohesive_energy_eV_per_atom": 4.09, "band_gap_eV": 0.0, "states_at_fermi_level_per_eV_per_atom": 0.36, "unenhanced_sommerfeld_coefficient_mJ_per_K2_per_mol_of_atoms": 0.84, "density_g_per_cm3": 6.05, "volume_Å3_per_atom": 19.41, "magnetic_order": "none", "dimensions_of_bonding": 3, "is_polar": false, "nearest_neighbours_Å": {"Rh–Ga": 2.49, "Ca–Rh": 2.89}, "neighbours": {"Ca": "4 Rh (1 at 2.89, 2 at 3.07 and 1 at 3.28 Å), 8 Ga at 3.10 to 3.38 Å and 3 Ca (2 at 3.73 and 1 at 3.74 Å)", "Rh": "5 Ga (2 at 2.49, 2 at 2.58 and 1 at 2.61 Å), 4 Ca (1 at 2.89, 2 at 3.07 and 1 at 3.28 Å) and 1 Rh at 3.03 Å", "Ga1": "4 Rh at 2.49 Å, 2 Ga at 2.94 Å and 6 Ca (4 at 3.34 and 2 at 3.38 Å) [distorted icosahedron]", "Ga2": "3 Rh (2 at 2.58 and 1 at 2.61 Å), 3 Ga (2 at 2.74 and 1 at 2.94 Å) and 5 Ca (2 at 3.10, 1 at 3.20 and 2 at 3.38 Å)"}, "lowest_mixture_of_other_formulas": [{"formula": "CaRhGa2", "space_group": "Pnma", "share_of_atoms": 0.571, "formation_energy_eV_per_atom": -0.718, "structure_is_from": "OQMD"}, {"formula": "CaRhGa", "space_group": "P4/nmm", "share_of_atoms": 0.429, "formation_energy_eV_per_atom": -0.764, "structure_is_from": "Alexandria"}], "energy_above_that_mixture_meV_per_atom": 16}, "structure": {"cell": {"a": 10.449, "b": 3.945, "c": 7.321, "beta": 115.77}, "sites": [["Ca", "4i", 0.359, 0, 0.2327], ["Rh", "4i", 0.3732, 0, 0.7938], ["Ga", "2a", 0, 0, 0], ["Ga", "4i", 0.149, 0, 0.4455]], "relaxed_in": "r²SCAN", "before_relaxation": {"source": "a calculated one from the Open Quantum Materials Database", "space_group": "C2/m", "cell": {"a": 10.451, "b": 3.987, "c": 7.345, "beta": 115.23}, "sites": [["Ca", "4i", 0.3573, 0, 0.2309], ["Rh", "4i", 0.3723, 0, 0.7933], ["Ga", "2a", 0, 0, 0], ["Ga", "4i", 0.1453, 0, 0.4462]]}}, "notes_on_the_results": {"notes": ["The relaxed crystal is itself among the listed phases, one from OQMD.", "No lower state came from starting with parallel or opposed spins."]}, "run_times": {"relaxation_and_ground_state": ["The learned potential PET-MAD, first guess at the structure, which DFT may not use (7 atoms): 12 s on 4 vCPUs (Intel Xeon).", "r²SCAN single point, 7 runs (7 atoms): from 10 s (240 k-points, light settings) to 22 s (240 k-points, spin-polarised, light settings) on 4 vCPUs (AMD EPYC), summing to 98 s.", "r²SCAN single point, 5 runs: from 10 s (14 atoms, 120 k-points, spin-polarised, light settings) to 15 s (14 atoms, 144 k-points, spin-polarised, light settings) on 16 vCPUs (AMD EPYC), summing to 60 s.", "r²SCAN relaxation, 2 runs (7 atoms): 14 s (288 k-points, 6 steps) and 14 s (735 k-points, 4 steps) on 16 vCPUs (AMD EPYC).", "r²SCAN single point with band energies (7 atoms, 360 k-points, bands at 477 k-points): 10 s on 16 vCPUs (AMD EPYC).", "Together these used 33 vCPU-minutes."]}}